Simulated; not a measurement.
{"formula": "Zn3MnSe4", "space_group": "P-43m", "property": "band gap", "method": {"name": "HSE06, without phonons or spin–orbit coupling", "program": "dft", "known_error": "In our tests on eight chalcogenides of divalent manganese, HSE06 missed the measured gap by 0.3 eV on average, and was about 1 eV too narrow in the one oxide."}, "notes": ["Whether the gap is direct is judged in the zone of the magnetic cell, which is twice as large as the crystal's primitive cell and folds its bands.", "The remaining notes are on the crystal's structure and ground state.", "r²SCAN can choose the wrong magnetic order, or give one to a crystal that really has none."], "values": {"band_gap_eV": 2.41, "gap_type": "direct", "least_direct_gap_eV": 2.41}, "structure": {"cell": {"a": 5.735}, "sites": [["Zn", "3c", 0, 0.5, 0.5], ["Mn", "1b", 0.5, 0.5, 0.5], ["Se", "4e", 0.2447, 0.2447, 0.2447]], "relaxed_in": "r²SCAN", "starting_structure": "a calculated one from the Alexandria database"}, "ground_state": {"method": "r²SCAN", "program": "dft", "energy_above_hull_meV_per_atom": 123, "band_gap_eV": 1.78, "magnetic_order": "antiferromagnetic"}, "notes_on_the_results": {"notes": ["The remaining notes are on the crystal's structure and ground state.", "Another structure of this formula, one built by analogy with a form of MgZn₃Se₄, in space group I-42m, lies 110 meV per atom below the crystal."]}, "run_times": {"this_property": ["HSE06 single point with band energies (16 atoms, 18 k-points, bands at 4 k-points, spin-polarised): 37 s on 16 vCPUs (Intel Xeon)."]}}